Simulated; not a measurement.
{"formula": "K2IrCuH6", "space_group": "P-3m1", "property": "relaxed structure and formation energy", "method": {"name": "r²SCAN", "program": "dft", "known_error": "On compounds other than oxides and halides in our tests, it missed measured formation enthalpies by 0.06 eV per atom and volumes by 1.6% on average. Its competing phases and elements may have used any of our builds. Put on one zero, their energies agreed within 0.13 meV per atom in nine of ten, but about one magnetic run in fifty ended in another state."}, "notes": ["A learned potential took the relaxation's first steps, and DFT finished it. No distortion of lower symmetry was looked for, except any that an order of spins or orbitals brings, so the crystal may be unstable against one.", "The values with spin–orbit coupling rest on a further run, with no atom moved. All the others leave it out.", "The hull is built from a list of measured and predicted phases of these elements, in the same method. Most of those were relaxed by a learned potential and then loosely by DFT, which in a few left the potential's cell as it was.", "In our tests the cohesive energies of 22 transition metals missed by 0.4 eV per atom on average, and a compound carries its elements' errors in proportion.", "The formation energy leaves out zero-point energy, which matters with so much hydrogen.", "The formation energy is relative to bcc K, fcc Ir, fcc Cu and H₂ molecules.", "Our list of phases has no other structure of this formula, so none was compared.", "The gap in r²SCAN is typically 20 to 30% too narrow, by our tests."], "values": {"formation_energy_eV_per_atom": -0.354, "energy_above_hull_meV_per_atom": 22, "cohesive_energy_eV_per_atom": 3.03, "band_gap_eV": 2.03, "gap_is_direct": true, "least_direct_gap_eV": 2.03, "density_g_per_cm3": 4.09, "volume_Å3_per_atom": 13.81, "magnetic_order": "none", "formation_energy_with_spin_orbit_eV_per_atom": -0.352, "band_gap_with_spin_orbit_eV": 1.96, "least_direct_gap_with_spin_orbit_eV": 2.03, "dimensions_of_bonding": 3, "is_polar": false, "nearest_neighbours_Å": {"Ir–H": 1.69, "Cu–H": 1.99, "K–H": 2.86}, "neighbours": {"K": "12 H (6 at 2.86, 3 at 2.91 and 3 at 3.37 Å) [distorted KH₁₂ anticuboctahedron]", "Ir": "6 H at 1.69 Å and 2 Cu at 2.47 Å (Cu–Ir–Cu 180°) [IrH₆ octahedron]", "Cu": "6 H at 1.99 Å and 2 Ir at 2.47 Å (Ir–Cu–Ir 180°)", "H": "1 Ir at 1.69 Å, 1 Cu at 1.99 Å and 4 K (2 at 2.86, 1 at 2.91 and 1 at 3.37 Å)"}, "shortest_distances_of_other_pairs_Å": {"K–Ir": 3.48, "K–Cu": 3.53}, "lowest_mixture_of_other_formulas": [{"formula": "K2IrH7", "space_group": "Imm2", "share_of_atoms": 0.5, "formation_energy_eV_per_atom": -0.407, "structure_is_from": "our own calculations"}, {"formula": "K3Ir2H9", "space_group": "P6_3/mmc", "share_of_atoms": 0.233, "formation_energy_eV_per_atom": -0.403, "structure_is_from": "Alexandria"}, {"formula": "K3IrH6", "space_group": "Fm-3m", "share_of_atoms": 0.167, "formation_energy_eV_per_atom": -0.468, "structure_is_from": "OQMD"}, {"formula": "Cu", "share_of_atoms": 0.1}], "energy_above_that_mixture_meV_per_atom": 22}, "structure": {"cell": {"a": 5.679, "c": 4.946}, "sites": [["K", "2d", "1/3", "2/3", 0.2369], ["Ir", "1a", 0, 0, 0], ["Cu", "1b", 0, 0, 0.5], ["H", "6i", 0.1371, 0.8629, 0.7954]], "relaxed_in": "r²SCAN", "before_relaxation": {"source": "a calculated one from the Alexandria database", "space_group": "P-3m1", "cell": {"a": 5.748, "c": 5}, "sites": [["K", "2d", "1/3", "2/3", 0.2292], ["Ir", "1a", 0, 0, 0], ["Cu", "1b", 0, 0, 0.5], ["H", "6i", 0.1364, 0.8636, 0.7953]]}}, "notes_on_the_results": {"notes": ["Through its 6 H, Ir shares faces with 2 Cu. Through its 6 H, Cu shares faces with 2 Ir. That count leaves out K.", "The relaxed crystal is itself among the listed phases, one from Alexandria.", "No moments survive from a start with parallel spins.", "The band gap is direct, at L."]}, "run_times": {"relaxation_and_ground_state": ["The learned potential PET-MAD, first guess at the structure, which DFT may not use (10 atoms): 10 s on 4 vCPUs (Intel Xeon).", "r²SCAN single point, 3 runs (10 atoms): from 2 s (48 k-points) to 15 s (384 k-points) on 4 vCPUs, summing to 25 s.", "r²SCAN relaxation (10 atoms, 80 k-points, 6 steps): 14 s on 4 vCPUs (Intel Xeon).", "r²SCAN single point with band energies, 2 runs (10 atoms, 80 k-points): 12 s (bands at 36 k-points) and 15 s (bands at 74 k-points) on 4 vCPUs (Intel Xeon).", "r²SCAN+SOC single point with band energies (10 atoms, 48 k-points, bands at 9 k-points): 5 s on 4 vCPUs (AMD EPYC).", "Together these used 5.4 vCPU-minutes."]}}